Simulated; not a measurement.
{"formula": "K2Zr7Cl18", "space_group": "P-1", "property": "refractive index and optical absorption", "method": {"name": "r²SCAN+rVV10 by independent particles, moved to HSE06's gap, without excitons, local fields, phonons or spin–orbit coupling", "program": "dft", "known_error": "We have no test on magnets, and in our tests on 54 other crystals with direct gaps over 1.2 eV, it missed the refractive index measured below the gap by 3% on average."}, "notes": ["In a magnet one shift for all transitions is crude, and those within an ion's own shell, which colour many such crystals, are missing.", "The onsets share the error of HSE06's gap. We have no test on such magnets, and in our tests on 44 magnetic insulators of 3d metals HSE06 missed the measured gap by 0.7 eV on average.", "Coordinates of k are in the reciprocal axes of the conventional cell.", "The remaining notes are on the crystal's structure and ground state.", "r²SCAN+rVV10 can choose the wrong magnetic order, or give one to a crystal that really has none."], "caution": "The crystal's structure or ground state is in some doubt; see the notes after the results.", "values": {"refractive_index_at_long_wavelengths": 2.63, "electronic_permittivity": 6.91, "refractive_index_at_589_nm": 2.16, "refractive_index_at_589_nm_by_polarisation": {"at 33° from c": 2.07, "at 13° from a": 2.15, "at 26° from b": 2.24}, "birefringence_at_long_wavelengths": 0.369, "birefringence_at_589_nm": 0.169, "abbe_number": null, "onset_of_direct_absorption_at_1_per_μm_eV": 1.12, "onset_above_band_gap_eV": 0.03, "onset_of_direct_absorption_at_10_per_μm_eV": 1.21, "direct_absorption_at_589_nm_per_μm": 0, "efficiency_of_an_ideal_solar_cell_0.5_μm_thick_by_direct_absorption_percent": 26.1}, "structure": {"cell": {"a": 9.363, "b": 9.396, "c": 10.128, "alpha": 91.31, "beta": 116.55, "gamma": 119.28}, "sites": [["K", "2i", 0.4401, 0.7137, 0.1676], ["Zr", "1a", 0, 0, 0], ["Zr", "2i", 0.0518, 0.3274, 0.6518], ["Zr", "2i", 0.0592, 0.4101, 0.3616], ["Zr", "2i", 0.3251, 0.7221, 0.6538], ["Cl", "2i", 0.0118, 0.5719, 0.1601], ["Cl", "2i", 0.1292, 0.1345, 0.8363], ["Cl", "2i", 0.1429, 0.2131, 0.5002], ["Cl", "2i", 0.1482, 0.2887, 0.1667], ["Cl", "2i", 0.28, 0.8501, 0.842], ["Cl", "2i", 0.2959, 0.9367, 0.5102], ["Cl", "2i", 0.2982, 0.009, 0.167], ["Cl", "2i", 0.4159, 0.5573, 0.8401], ["Cl", "2i", 0.4205, 0.6343, 0.4887]], "relaxed_in": "r²SCAN+rVV10", "starting_structure": "a calculated one from the Materials Project"}, "ground_state": {"method": "r²SCAN+rVV10", "program": "dft", "energy_above_hull_meV_per_atom": 34, "magnetic_order": "antiferromagnetic"}, "notes_on_the_results": {"notes": ["Every transition is moved up by 0.40 eV, which makes the least direct gap 1.12 eV, as in HSE06. The band gap in HSE06 is 1.09 eV, and without phonons nothing is absorbed between the two.", "The transition across r²SCAN+rVV10's least direct gap, at a point near k = (0.38, 0.06, −0.37), is weak: its Kane energy 2|p|²/m is 0.05 eV, as a mean over polarisations. No transition at that point up to 3.0 eV higher has a mean Kane energy of 1 eV. But absorption is strong just above that gap, so the transition across the least direct gap doesn't describe the edge.", "The polarisations' onsets lie close together: their spread, from where one reaches 1 per μm to where all do, is 0.04 eV.", "Up to 8 eV, the mean ε₂, smoothed by 0.1 eV, has peaks of 9.2 at 1.4 eV, 4.6 at 2.7 eV, 6.6 at 3.2 eV and 4.7 at 5.0 eV.", "The mean index rises by 1.6531 from 656 to 486 nm, for an Abbe number of 0.7, which doesn't count, since the crystal absorbs at or near those wavelengths.", "Sunlight (AM1.5G) offers 44.4 mA/cm² above the band gap of 1.09 eV, of which a film 500 nm thick on a mirror, with no reflection at its front, absorbs 35.6. With only the radiative loss of a perfect absorber with that gap, a film's efficiency would be 26.1%.", "The remaining notes are on the crystal's structure and ground state.", "The crystal's relaxation began in space group R-3 with 27 atoms in the primitive cell, and didn't keep that symmetry.", "Against the structure on which the magnetic orders were first compared, the lowest one's relaxation strains the crystal by up to 1.5% and shifts atoms by up to 0.19 Å.", "Where a spin is spread over several atoms, as here, the gap in r²SCAN+rVV10 was typically about half of HSE06's in our tests."]}, "run_times": {"this_property": ["HSE06 single point with band energies (27 atoms, 12 k-points, bands at 9 k-points, spin-polarised): 4.1 min on 32 vCPUs (Intel Xeon).", "r²SCAN+rVV10 single point with independent-particle optics (27 atoms, 4×4×4 k-mesh, 270 bands, k·p interpolation between the k-points, spin-polarised): 8.8 min on 16 vCPUs (Intel Xeon).", "r²SCAN+rVV10 single point with independent-particle optics (27 atoms, 4×4×4 k-mesh, 1 k-point for the optics, 75 empty bands, spin-polarised): 10 min on 16 vCPUs (Intel Xeon).", "Together these used 7.2 vCPU-hours."]}}